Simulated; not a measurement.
{"formula": "Ba2ScZrO6", "space_group": "Fm-3m", "property": "magnetic ground state among collinear orders", "method": {"name": "r²SCAN", "program": "dft", "known_error": "On oxides and halides that come out as metals without a U in our tests, it told rightly whether a magnet has a net moment or is an antiferromagnet in 25 of 44, and gave moments to 32 of 38 that have no magnetic order. Its competing phases and elements may have used any of our builds. Put on one zero, their energies agreed within 0.13 meV per atom in nine of ten, but about one magnetic run in fifty ended in another state."}, "notes": ["The moments are spins alone, and a site's is that within a sphere whose radius is about 0.4 of its atom's shortest bond.", "r²SCAN can give a metal moments that are too large, or that the real one lacks, and can choose the wrong order."], "caution": "Some of these results are doubtful; see the notes after them.", "values": {"magnetic_order": "ferromagnetic", "kind_of_order_is_decided_in_this_method": true, "net_moment_μB_per_formula_unit": 1.0, "magnetisation_T": 0.079, "site_moments_μB": {"O": 0.17}, "spin_polarisation_at_fermi_level_percent": -99, "whole_band_gap_of_the_insulating_spin_eV": 4.59, "list_of_orders": [{"order": "parallel spins", "energy_meV_per_magnetic_atom": 0}, {"order": "no moments", "energy_meV_per_magnetic_atom": 8.0}]}, "structure": {"cell": {"a": 8.391}, "sites": [["Ba", "8c", 0.25, 0.25, 0.25], ["Sc", "4a", 0, 0, 0], ["Zr", "4b", 0.5, 0.5, 0.5], ["O", "24e", 0.2505, 0, 0]], "relaxed_in": "r²SCAN", "starting_structure": "a calculated one from the Alexandria database"}, "ground_state": {"method": "r²SCAN", "program": "dft", "energy_above_hull_meV_per_atom": 50}, "notes_on_the_results": {"notes": ["By their coarse meshes of k-points, the list's energies can be several meV off.", "The polarisation is averaged over about 0.1 eV, and is negative since it favours the minority spin.", "This is the lowest state found from eight collinear starts. The list's distances and energies, per O, are from rougher runs with fewer k-points, on the structure relaxed from parallel spins. With the full k-points, and relaxed only where that promised a gain, the best other state lies 6.9 meV per O higher.", "It is a half-metal, with its gap in the majority spin. The crystal's carriers and moments are those of holes in its anions' p bands. A functional without exact exchange spreads such holes too far, and so can a hybrid on the same symmetric structure. A real crystal would probably trap them, on single anions or in bonds between two, and not be a magnetic metal."]}}